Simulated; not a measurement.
{"series": "AlH3(N(CH3)3)* → AlH3* + N(CH3)3* on θ-CuAl₂(001)", "what_changes": "the layer that covers the face", "about": "These values are gathered from the members' own records, and the series may have further members that aren't given here. A pair of members is compared in the methods that have both. The methods disagree on it if two put it in opposite orders, each by more than any stated margin, and it's otherwise too close to tell if one is within that margin. Signs are counted likewise. A percentage is null where the mean size is within the margin. Agreement between methods doesn't show that they're right.", "quantities": [{"quantity": "the top above the free molecule, in eV", "methods_and_checks": ["Plane-wave PAW DFT. rev-vdW-DF2 made the structures and vibrations, from starts that learned potentials proposed, and r²SCAN+rVV10, optB88-vdW and RPBE are single points on those structures. optB88-vdW is close kin to rev-vdW-DF2, so their agreement shows little. RPBE has no dispersion, so it binds large fragments too weakly, to the slab and to each other. A star marks what is adsorbed. Energies are electronic, with no zero-point energy unless they say so. PET-MAD ran with D3 dispersion. A covered cell keeps its whole layer, and no barrier to getting through that is counted. Against 15 barriers of small molecules on Ru, Rh, Ir and NiAl, derived from measurements (three are those of functionals that match molecular beams, one of them RPBE), the mean absolute error was 0.41 eV (46% of the mean size) in rev-vdW-DF2, 0.50 (55%) in r²SCAN+rVV10, 0.35 (39%) in optB88-vdW and 0.16 (18%) in RPBE. On average rev-vdW-DF2 put the 7 from the gas 0.56 eV (77%) too low, the 5 splittings on the surface 0.29 eV (31%) too low and the 3 recombinations 0.28 eV (22%) too high. In rev-vdW-DF2, 29 differences between them of over 0.2 eV (0.87 on average) were 58% off, and 86% had the right sign. So rev-vdW-DF2 missed our pass mark (0.2 eV and 25%, with differences under 50% off and 85% right in sign). RPBE met it. Trends between faces are barely tested. No measured case had a halogen, a precursor or a large ligand, or was on Mo or a silicide. That check is of clean faces. Among spectators only two values were checked, water's binding among O on Ru and CO's barrier to burning among O on Rh (with 0.44 of a layer, against the measured 0.5), and the mean absolute error was 0.18 eV (20% of the mean size) in rev-vdW-DF2, 0.33 (37%) in r²SCAN+rVV10, 0.18 (21%) in optB88-vdW and 0.27 (30%) in RPBE. These are too few for a pass."], "members": [{"member": "none", "rev-vdW-DF2": -0.93, "r²SCAN+rVV10": -1.03, "optB88-vdW": -0.91, "RPBE": -0.31}, {"member": "iPr-amd*, 1 in the cell, or 0.5 a nm² (iPr-amd is N,N'-diisopropylacetamidinate, C8H17N2)", "note": "On the lowest proposed path DFT couldn't converge this step's saddle, so the barrier is only an estimate, which may be too high or too low.", "rev-vdW-DF2": -0.93, "r²SCAN+rVV10": -0.99, "optB88-vdW": -0.94, "RPBE": -0.08}, {"member": "acac*, 2 in the cell, or 1.1 a nm² (acac is acetylacetonate, C5H7O2)", "note": "On the lowest proposed path DFT couldn't converge this step's saddle, so the barrier is only an estimate, which may be too high or too low.", "rev-vdW-DF2": -0.66, "r²SCAN+rVV10": -0.72, "optB88-vdW": -0.67, "RPBE": -0.1}, {"member": "dmap*, 2 in the cell, or 1.1 a nm² (dmap is 1-dimethylamino-2-propoxide, C5H12NO)", "note": "In DFT a rough band between a minimum of the reactants and one of the products showed no saddle above both, so the top is the highest minimum on it. Its own record lists doubts.", "rev-vdW-DF2": -0.99, "r²SCAN+rVV10": -1.01, "optB88-vdW": -1.05, "RPBE": -0.18}, {"member": "hfac*, 2 in the cell, or 1.1 a nm² (hfac is hexafluoroacetylacetonate, C5HO2F6)", "note": "Its own record lists doubts.", "rev-vdW-DF2": -0.88, "r²SCAN+rVV10": -0.95, "optB88-vdW": -0.91, "RPBE": 0.01}, {"member": "iPr-amd*, 2 in the cell, or 1.1 a nm² (iPr-amd is N,N'-diisopropylacetamidinate, C8H17N2)", "rev-vdW-DF2": -0.72, "r²SCAN+rVV10": -0.85, "optB88-vdW": -0.79, "RPBE": 0.5}, {"member": "Me-amd*, 4 in the cell, or 2.2 a nm² (Me-amd is N,N'-dimethylacetamidinate, C4H9N2)", "note": "On the lowest proposed path DFT found no saddle, and its products relaxed straight back to the reactants. The path may rise further, so the barrier is a lower bound for it. Its own record lists doubts. ", "rev-vdW-DF2": -0.1, "r²SCAN+rVV10": -0.32, "optB88-vdW": -0.14, "RPBE": 1.64}, {"member": "acac*, 4 in the cell, or 2.2 a nm² (acac is acetylacetonate, C5H7O2)", "note": "On the lowest proposed path DFT couldn't converge this step's saddle, so the barrier is only an estimate, which may be too high or too low. Its own record lists doubts. ", "rev-vdW-DF2": -0.35, "r²SCAN+rVV10": -0.36, "optB88-vdW": -0.48, "RPBE": 0.92}, {"member": "dmap*, 4 in the cell, or 2.2 a nm² (dmap is 1-dimethylamino-2-propoxide, C5H12NO)", "note": "On the lowest proposed path DFT found no saddle, and its products relaxed straight back to the reactants. The path may rise further, so the barrier is a lower bound for it. Its own record lists doubts.", "rev-vdW-DF2": -0.76, "r²SCAN+rVV10": -0.97, "optB88-vdW": -0.8, "RPBE": 0.24}, {"member": "hfac*, 4 in the cell, or 2.2 a nm² (hfac is hexafluoroacetylacetonate, C5HO2F6)", "note": "On the lowest proposed path DFT found no saddle, and its products relaxed straight back to the reactants. The path may rise further, so the barrier is a lower bound for it. Its own record lists doubts. ", "r²SCAN+rVV10": -1.36, "optB88-vdW": -1.17, "RPBE": -0.11}, {"member": "(Cp)*, 6 in the cell, or 3.3 a nm² (Cp is cyclopentadienyl, C5H5)", "note": "Its own record lists doubts. ", "rev-vdW-DF2": -0.01, "r²SCAN+rVV10": -0.29, "optB88-vdW": -0.16, "RPBE": 1.58}, {"member": "I*, 9 in the cell, or 6.2 a nm²", "note": "On the lowest proposed path DFT found no saddle, and its products relaxed straight back to the reactants. The path may rise further, so the barrier is a lower bound for it. Its own record lists doubts.", "rev-vdW-DF2": -0.06, "r²SCAN+rVV10": -0.43, "optB88-vdW": -0.05, "RPBE": 0.86}, {"member": "Cl*, 12 in the cell, or 8.2 a nm²", "note": "On the lowest proposed path DFT found no saddle, and its products relaxed straight back to the reactants. The path may rise further, so the barrier is a lower bound for it. Its own record lists doubts.", "rev-vdW-DF2": -0.67, "r²SCAN+rVV10": -0.8, "optB88-vdW": -0.8, "RPBE": 0.18}, {"member": "Al*, 23 in the cell, or 15.7 a nm²", "note": "On the lowest proposed path DFT couldn't converge this step's saddle, so the barrier is only an estimate, which may be too high or too low. Its own record lists doubts.", "rev-vdW-DF2": -0.31, "r²SCAN+rVV10": -0.5, "optB88-vdW": -0.25, "RPBE": 0.32}, {"member": "Cu*, 32 in the cell, or 21.9 a nm²", "note": "Its own record lists doubts. ", "r²SCAN+rVV10": -2.27, "optB88-vdW": -1.71, "RPBE": -0.79}]}]}